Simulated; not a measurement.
{"formula": "KNaRhF6", "space_group": "P312", "property": "electric field gradients and quadrupole couplings", "method": {"name": "r²SCAN", "program": "dft", "known_error": "In our tests on 74 crystals, none a known magnet or with a U, 83 quadrupole couplings lay typically 10% from the measured ones, but small ones can be far off, and in four salts with nearly degenerate d orbitals Fe's Mössbauer splittings were mostly 1.6 to 3 times too large."}, "notes": ["The gradients are for atoms at rest. Vzz is the tensor's principal value of largest size. A coupling is the size of eQVzz/h, for the isotope's tabulated quadrupole moment Q (Stone, IAEA, INDC(NDS)-0833, 2021).", "The gradients are those of the magnetic state, whose order, uneven filling of the orbitals or slight distortion can give a site a gradient or an asymmetry that the structure's symmetry forbids. Where it makes a site's atoms differ, the largest is given. An NQR line leaves out the hyperfine field of that order, which would split it.", "The remaining notes are on the crystal's structure and ground state.", "r²SCAN can choose the wrong magnetic order, or give one to a crystal that really has none."], "caution": "The crystal's structure or ground state is in some doubt; see the notes after the results.", "structure": {"cell": {"a": 5.635, "c": 5.483}, "sites": [["K", "1a", 0, 0, 0], ["Na", "1d", "1/3", "2/3", 0.5], ["Rh", "1f", "2/3", "1/3", 0.5], ["F", "6l", 0.3892, 0.0492, 0.6984]], "relaxed_in": "r²SCAN", "starting_structure": "a calculated one from the Alexandria database"}, "values": {"sites": {"K": {"Vzz_1e21_V_per_m2": -1.04, "asymmetry": 0.0, "isotope": "39K", "quadrupole_coupling_size_MHz": 1.52, "highest_NQR_line_MHz": 0.761}, "Na": {"Vzz_1e21_V_per_m2": 0.71, "asymmetry": 0.0, "Vzz_axis": "along c", "isotope": "23Na", "quadrupole_coupling_size_MHz": 1.78, "highest_NQR_line_MHz": 0.888}, "Rh": {"Vzz_1e21_V_per_m2": 23.6, "asymmetry": 0.0}, "F": {"Vzz_1e21_V_per_m2": 16.5, "asymmetry": 0.25}}}, "ground_state": {"method": "r²SCAN", "program": "dft", "energy_above_hull_meV_per_atom": 21, "magnetic_order": "antiferromagnetic", "kind_of_order_is_decided_in_this_method": false}, "notes_on_the_results": {"notes": ["The remaining notes are on the crystal's structure and ground state.", "The magnetic order is undecided, since the lowest states are too close to rank with confidence.", "The gap depends on the order: in r²SCAN and on the same k-points, another state, with a net moment of 1.0 μB per formula unit, has a gap that is 0.11 eV narrower.", "Without a U, the gap in r²SCAN of a compound with moments on an open d shell can be several times too narrow.", "The ground state leaves out spin–orbit coupling, which is strong on Rh, and can change or remove the moments, and with them the order and any gap."]}, "run_times": {"this_property": ["r²SCAN single point with electric field gradients (18 atoms, 192 k-points, spin-polarised): 61 s on 16 vCPUs (Intel Xeon)."]}}